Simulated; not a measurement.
{"formula": "Y2Pt4InSi3", "space_group": "P-4m2", "property": "orbital make-up of the electronic states", "method": {"name": "r²SCAN, with Löwdin's projections of the states", "program": "our DFT code", "known_error": "In our tests on 61 crystals, our DFT code and VASP agreed within 0.05 eV on a centre and 1 point on a share nine times in ten, but another choice of orbitals often changes a share by 10 to 60% of itself, and typically moves a centre by 0.1 eV, or by 0.3 for an early metal's d and 0.7 for a metal's p."}, "notes": ["Our DFT code projects the states on free atoms' orbitals, made orthogonal by Löwdin's method, and our own script averages over energy, so counts and shares are approximate.", "A shell's centre is the mean energy of the middle 80% of its filled states, over all its element's atoms, and its marks are the means around their 10% and 90% points. Its count includes its share of the bonds, so a formally empty shell has one too.", "Energies are from the Fermi level, and states are counted down to −12 eV, or −17 for Y 4d, In 5s, In 5p and Si 3p. A shell may have gaps between its marks, so its centre is a mean and needn't be a level. Weight in a distant band can pull a mark far out, and the centre too.", "Densities of states are of both spins, and are converged to about 5%, except beside narrow peaks and in dips. Those at the Fermi level are averaged over about 0.1 eV, so beside a steep edge they take in its tail.", "The rest of the states lies in shells that aren't named, such as most elements' outer s, or in no orbital, as between the atoms. Most metals' empty p shells aren't projected on, so their neighbours' counts and shares take in part of that weight.", "The d shell of Y is wide enough to take in part of the neighbours' states, so its weight in the filled states and at the Fermi level can be too high.", "These states are calculated without spin–orbit coupling, which would split In 5p and Pt 5d."], "values": {"filled_shells": {"Y 4d": {"electrons_per_atom": 2.0, "centre_eV": -2.91, "lower_mark_eV": -7.7, "upper_mark_eV": -0.3}, "Pt 5d": {"electrons_per_atom": 9.0, "centre_eV": -4.23, "lower_mark_eV": -6.2, "upper_mark_eV": -2.2}, "In 5s": {"electrons_per_atom": 1.1, "centre_eV": -6.75, "lower_mark_eV": -10.3, "upper_mark_eV": -1.9}, "In 5p": {"electrons_per_atom": 2.2, "centre_eV": -4.11, "lower_mark_eV": -9.3, "upper_mark_eV": -0.7}, "Si 3p": {"electrons_per_atom": 2.9, "centre_eV": -4.22, "lower_mark_eV": -7.1, "upper_mark_eV": -0.8}}, "states_at_the_fermi_level_per_eV_per_atom": 0.49, "mean_states_per_eV_per_atom_in_ranges_from_the_fermi_level": {"−1.5 to 0 eV": 0.47, "−0.3 to 0 eV": 0.5, "0 to 0.3 eV": 0.49, "0 to 1.5 eV": 0.36}, "shares_at_the_fermi_level_percent": {"Pt 5d": 31, "Y 4d": 28, "Si 3p": 23, "In 5p": 6, "In 5s": 1, "the rest": 11}, "states_at_the_fermi_level_per_eV_per_atom_of_its_element": {"Y 4d": 0.68, "Pt 5d": 0.37, "In 5s": 0.041, "In 5p": 0.3, "Si 3p": 0.37}}, "structure": {"cell": {"a": 4.154, "c": 10.53}, "sites": [["Y", "2g", 0, 0.5, 0.2398], ["Pt", "1a", 0, 0, 0], ["Pt", "1b", 0.5, 0.5, 0], ["Pt", "2g", 0, 0.5, 0.6532], ["In", "1c", 0.5, 0.5, 0.5], ["Si", "1d", 0, 0, 0.5], ["Si", "2g", 0, 0.5, 0.874]], "relaxed_in": "r²SCAN", "starting_structure": "a calculated one from the Alexandria database"}, "ground_state": {"method": "r²SCAN", "program": "our DFT code", "energy_above_hull_meV_per_atom": 66, "magnetic_order": "none"}, "notes_on_the_results": {"notes": ["Within 1.5 eV of the Fermi level the density of states, per eV and atom and averaged over about 0.1 eV, is highest (0.60) at −0.90 eV. It stays above half of that from −2.18 to +0.68 eV, which reaches beyond those 1.5 eV. Within 1.5 eV of the Fermi level it is lowest (0.24) at +0.85 eV."]}, "run_times": {"this_property": ["Our DFT code, r²SCAN single point with density of states (10 atoms, 324 k-points, 1,792-point k-mesh for the density of states): 26 s on 16 vCPUs (AMD EPYC)."]}}